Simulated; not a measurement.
{"series": "Crystals in Pm-3m with 3 Cu and 1 X in the primitive cell (further candidates)", "what_changes": "the element X, and at times its site or the structure's type", "about": "These values are gathered from the members' own records, and the series may have further members that aren't given here. A pair of members is compared in the methods that have both. The methods disagree on it if two put it in opposite orders, each by more than any stated margin, and it's otherwise too close to tell if one is within that margin. Signs are counted likewise. A percentage is null where the mean size is within the margin. Agreement between methods doesn't show that they're right.", "quantities": [{"quantity": "the mean ρλ at 295 K, in 1e-16 Ω m²", "methods_and_checks": ["Plane-wave PAW DFT in our DFT code, on perfect crystals, each at its functional's own 0 K lattice."], "members": [{"member": "PdCu3 (space group Pm-3m)", "r²SCAN": 8.09, "PBEsol": 8.05, "RPBE": 8.54, "r²SCAN with spin–orbit coupling": 8.29, "LAK": 8.09, "TASK": 8.08, "HSE06": 8.77}, {"member": "PtCu3 (space group Pm-3m)", "r²SCAN": 8.81, "PBEsol": 8.64, "RPBE": 9.19, "r²SCAN with spin–orbit coupling": 8.89, "LAK": 8.79, "TASK": 8.71, "HSE06": 9.48, "r²SCAN in VASP": 8.54}, {"member": "Cu3Au (space group Pm-3m)", "r²SCAN": 9.21, "PBEsol": 9.5, "RPBE": 9.33, "r²SCAN with spin–orbit coupling": 9.74, "LAK": 8.94, "TASK": 8.83, "HSE06": 9.49}], "agreement": {"margin": 0.05, "all methods": {"on_each_member's_sign": {"agree": 3, "disagree": 0}, "on_each_pair's_order": {"agree": 2, "disagree": 0, "too_close_to_tell": 1}}, "PBEsol against r²SCAN": {"on_each_member's_sign": {"agree": 3, "disagree": 0}, "on_each_pair's_order": {"agree": 3, "disagree": 0}, "mean_difference": 0.0267, "mean_absolute_difference_as_percent_of_the_mean_size": 1.9, "mean_absolute_difference_in_changes_between_members_as_percent_of_their_mean_size": 41.1}, "RPBE against r²SCAN": {"on_each_member's_sign": {"agree": 3, "disagree": 0}, "on_each_pair's_order": {"agree": 3, "disagree": 0}, "mean_difference": 0.317, "mean_absolute_difference_as_percent_of_the_mean_size": 3.6, "mean_absolute_difference_in_changes_between_members_as_percent_of_their_mean_size": 29.5}, "r²SCAN with spin–orbit coupling against r²SCAN": {"on_each_member's_sign": {"agree": 3, "disagree": 0}, "on_each_pair's_order": {"agree": 3, "disagree": 0}, "mean_difference": 0.27, "mean_absolute_difference_as_percent_of_the_mean_size": 3.1, "mean_absolute_difference_in_changes_between_members_as_percent_of_their_mean_size": 40.2}, "LAK against r²SCAN": {"on_each_member's_sign": {"agree": 3, "disagree": 0}, "on_each_pair's_order": {"agree": 3, "disagree": 0}, "mean_difference": -0.0967, "mean_absolute_difference_as_percent_of_the_mean_size": 1.1, "mean_absolute_difference_in_changes_between_members_as_percent_of_their_mean_size": 24.1}, "TASK against r²SCAN": {"on_each_member's_sign": {"agree": 3, "disagree": 0}, "on_each_pair's_order": {"agree": 3, "disagree": 0}, "mean_difference": -0.163, "mean_absolute_difference_as_percent_of_the_mean_size": 1.9, "mean_absolute_difference_in_changes_between_members_as_percent_of_their_mean_size": 33.0}, "HSE06 against r²SCAN": {"on_each_member's_sign": {"agree": 3, "disagree": 0}, "on_each_pair's_order": {"agree": 2, "disagree": 0, "too_close_to_tell": 1}, "mean_difference": 0.543, "mean_absolute_difference_as_percent_of_the_mean_size": 6.2, "mean_absolute_difference_in_changes_between_members_as_percent_of_their_mean_size": 35.7}}}, {"quantity": "the bulk's mean phonon-limited resistivity at 295 K, in µΩ cm", "methods_and_checks": ["Plane-wave PAW DFT in our DFT code, on perfect crystals, each at its functional's own 0 K lattice. The linearised Boltzmann equation was solved with harmonic phonons and their couplings from density-functional perturbation theory. It leaves out thermal expansion, anharmonicity, defects, and scattering by other electrons or by spins. A mean resistivity is that of the mean conductivity. A mean free path is the Fermi surface's ρλ over the resistivity, unless it's weighted by the current. This method missed its lab check. At room temperature the main method differed from the measured phonon-limited resistivities of 10 compounds by a factor of 1.6 on average (7 too low). Studies of one compound can differ by 70%. It differed from 16 less certain values, most of which include defects' resistance, by a factor of 1.9 on average (15 too low)."], "members": [{"member": "PdCu3 (space group Pm-3m)", "r²SCAN": 2.74, "PBEsol": 2.63, "RPBE": 3.27, "r²SCAN with spin–orbit coupling": 2.8}, {"member": "PtCu3 (space group Pm-3m)", "r²SCAN": 3.14, "PBEsol": 3.33, "RPBE": 3.56, "r²SCAN with spin–orbit coupling": 4.05}, {"member": "Cu3Au (space group Pm-3m)", "r²SCAN": 3.09, "PBEsol": 3.12, "RPBE": 3.31, "r²SCAN with spin–orbit coupling": 3.51}], "agreement": {"margin": 0.05, "all methods": {"on_each_member's_sign": {"agree": 3, "disagree": 0}, "on_each_pair's_order": {"agree": 1, "disagree": 0, "too_close_to_tell": 2}}, "PBEsol against r²SCAN": {"on_each_member's_sign": {"agree": 3, "disagree": 0}, "on_each_pair's_order": {"agree": 2, "disagree": 0, "too_close_to_tell": 1}, "mean_difference": 0.0367, "mean_absolute_difference_as_percent_of_the_mean_size": 3.7, "mean_absolute_difference_in_changes_between_members_as_percent_of_their_mean_size": 75.0}, "RPBE against r²SCAN": {"on_each_member's_sign": {"agree": 3, "disagree": 0}, "on_each_pair's_order": {"agree": 1, "disagree": 0, "too_close_to_tell": 2}, "mean_difference": 0.39, "mean_absolute_difference_as_percent_of_the_mean_size": 13.0, "mean_absolute_difference_in_changes_between_members_as_percent_of_their_mean_size": 77.5}, "r²SCAN with spin–orbit coupling against r²SCAN": {"on_each_member's_sign": {"agree": 3, "disagree": 0}, "on_each_pair's_order": {"agree": 2, "disagree": 0, "too_close_to_tell": 1}, "mean_difference": 0.463, "mean_absolute_difference_as_percent_of_the_mean_size": 15.5, "mean_absolute_difference_in_changes_between_members_as_percent_of_their_mean_size": 212.5}}}, {"quantity": "the mean resistivity of a 10 nm square line with diffuse walls at 295 K, in µΩ cm", "methods_and_checks": ["Plane-wave PAW DFT in our DFT code, on perfect crystals, each at its functional's own 0 K lattice. Each film or square line is a flawless single crystal at 295 K, with the bulk's bands, and with walls that are assumed to scatter every electron diffusely. Grain boundaries, liners, surface states and confinement are left out, so the narrowest widths only show that model's limit. It's solved in the relaxation-time approximation, in which each state takes the transport time of the nearest patch of the Fermi surface in the bulk's full Boltzmann solution for scattering by phonons. A mean is over 192 evenly spread orientations, as for long grains in series. This model passed its lab check on elemental metals' films. With diffuse faces the main method differed from 16 measured rises in resistivity of thin single-crystal films, of 6 elemental metals and nearly all from one laboratory, by 39% on average (12 too low), where our limit for passing is 50%, and gave about half of the one magnet's. It differed from 12 less certain values by a factor of 1.5 on average. An earlier study of this model missed a stricter limit on more films. Lines are unchecked. No compound has a firm check."], "members": [{"member": "PdCu3 (space group Pm-3m)", "r²SCAN": 11.0, "PBEsol": 10.8, "RPBE": 12.0, "r²SCAN with spin–orbit coupling": 11.3}, {"member": "PtCu3 (space group Pm-3m)", "r²SCAN": 12.2, "PBEsol": 12.3, "RPBE": 13.0, "r²SCAN with spin–orbit coupling": 13.5}, {"member": "Cu3Au (space group Pm-3m)", "r²SCAN": 12.3, "PBEsol": 12.6, "RPBE": 12.6, "r²SCAN with spin–orbit coupling": 13.3}], "agreement": {"margin": 0.2, "all methods": {"on_each_member's_sign": {"agree": 3, "disagree": 0}, "on_each_pair's_order": {"agree": 2, "disagree": 1}}, "PBEsol against r²SCAN": {"on_each_member's_sign": {"agree": 3, "disagree": 0}, "on_each_pair's_order": {"agree": 2, "disagree": 0, "too_close_to_tell": 1}, "mean_difference": 0.0667, "mean_absolute_difference_as_percent_of_the_mean_size": 1.7, "mean_absolute_difference_in_changes_between_members_as_percent_of_their_mean_size": 38.5}, "RPBE against r²SCAN": {"on_each_member's_sign": {"agree": 3, "disagree": 0}, "on_each_pair's_order": {"agree": 2, "disagree": 0, "too_close_to_tell": 1}, "mean_difference": 0.7, "mean_absolute_difference_as_percent_of_the_mean_size": 5.9, "mean_absolute_difference_in_changes_between_members_as_percent_of_their_mean_size": 53.8}, "r²SCAN with spin–orbit coupling against r²SCAN": {"on_each_member's_sign": {"agree": 3, "disagree": 0}, "on_each_pair's_order": {"agree": 2, "disagree": 0, "too_close_to_tell": 1}, "mean_difference": 0.867, "mean_absolute_difference_as_percent_of_the_mean_size": 7.3, "mean_absolute_difference_in_changes_between_members_as_percent_of_their_mean_size": 76.9}}}]}